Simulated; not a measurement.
{"formula": "ZnMnN", "space_group": "R3m", "property": "optical response and colour of a metal", "method": {"name": "r²SCAN", "program": "dft", "known_error": "In our tests on 21 metals, its reflectance near 633 nm missed the measured one by 4 percentage points in the median, but by 19 to 28 in copper, TiN and AuAl₂, and in an earlier test by 38 in VN."}, "notes": ["The spectrum is that of independent particles, without local fields or spin–orbit coupling. The free electrons' damping isn't calculated, but taken as 0.1 eV. The transitions between bands are smeared by 0.1 eV, and their lifetimes, which would smooth peaks and dips, are left out.", "A reflectance is a flat surface's at normal incidence, and the colour is that of its mirror reflection in daylight. They and ε are means over polarisations. The film is free-standing and has that mean ε, and the sunlight is AM1.5G. The sphere is far smaller than the wavelength, and a value for a range is a mean over photon energy.", "These are the figures of the magnetic order that is given, and can change much with that order. The plasma energy and colour can be far off if the moments are false. Its magnetic order, with its orbitals, has less symmetry than the structure, and so adds to any difference between polarisations. Domains, or warmth, would average that part out.", "The lowest plasmon is taken as the first energy at which ε₁ rises through zero with an ε₂ under 2, or under 5 if that zero is sharp. The strongest peak of energy loss can lie far higher. Over 8 eV ε₁ often grazes zero, so the plasmon can be many eV wide, and another zero could have counted. Its energy hasn't been tested against measurement.", "The remaining notes are on the crystal's structure and ground state.", "r²SCAN can give a metal moments that are too large, or that the real one lacks, and can choose the wrong order."], "caution": "The crystal's structure or ground state is in some doubt; see the notes after the results.", "values": {"unscreened_plasma_energy_of_free_electrons_eV": 3.24, "polarisation_of_plasmon_and_onset": "across c", "lowest_plasmon_eV": 11.36, "interband_onset_eV": null, "reflectance_percent": {"450 nm": 44, "550 nm": 44, "633 nm": 45, "650 nm": 45}, "permittivity_at_633_nm": {"ε1": 5.2, "ε2": 16}, "interband_ε2": {"0.5 eV": 16, "0.75 eV": 25, "1 eV": 21, "1.25 eV": 18, "1.5 eV": 19, "2 eV": 16, "3 eV": 13, "5 eV": 8.3}, "colour_CIELAB": {"L*": 72, "a*": 1, "b*": -1, "C*": 1}, "sunlight_absorbed_by_an_opaque_piece_percent": 52, "daylight_through_a_10_nm_film_percent": 29, "width_of_hyperbolic_range_eV": null, "absorption_of_a_small_sphere_in_water_um2_per_um3": {"400 to 700 nm": 14, "700 to 1350 nm": 5.3}, "mean_interband_ε2_from_800_to_2500_nm": 21}, "structure": {"cell": {"a": 2.879, "c": 14.817}, "sites": [["Zn", "3a", 0, 0, 0], ["Mn", "3a", 0, 0, 0.475], ["N", "3a", 0, 0, 0.8687]], "relaxed_in": "r²SCAN", "starting_structure": "a calculated one from the Alexandria database"}, "ground_state": {"method": "r²SCAN", "program": "dft", "energy_above_hull_meV_per_atom": 132, "magnetic_order": "antiferromagnetic"}, "notes_on_the_results": {"notes": ["The free electrons' plasma energy is 3.24 eV (3.7 across c and 2.1 along c). The plasmon is given for light polarised across c, where the crystal conducts best. That polarisation's ε₁ first rises through zero at 0.49 eV, but with an ε₂ of 30 that is too damped to count as a plasmon. The lowest zero that is sharp, or has little loss, is the plasmon at 11.36 eV.", "Up to 8 eV, the mean ε₂ of the transitions between bands has a local peak of 26 at 0.7 eV. For light polarised across c, the ε₂ of the transitions between bands is already over 1 at 0.3 eV, the lowest energy that is looked at, so no onset is given. A clear window, in which it stays under 1 just above the plasmon, is looked for only where the plasmon lies under 5 eV.", "At 633 nm, by axis, ε is 3.9 + 19i across c and 7.8 + 10i along c. Depending on the polarisation, the reflectance runs from 38 to 54%, a contrast of 16 points.", "The absorption of a small sphere of it in water has no strong, clear peak between 0.5 and 5 eV, but rises to 52 μm² per μm³ by 5 eV. The sphere's plasmon needs ε₁ near −3.5 and a small ε₂.", "From 2.49 eV to 6.96 eV, ε₁ is negative for one polarisation and positive for another, and that is the widest of several such stretches. But to count as hyperbolic it has to be larger in size than ε₂ in both, and no such range is 0.05 eV wide. Within that stretch it comes nearest at 5.32 eV, where ε is −1.7 + 7.5i across c and 4.0 + 7.3i along c.", "The order of its spins splits polarisations that the structure makes alike, so its contrast between polarisations and any hyperbolic range may owe something to that order, and aren't given as values.", "The remaining notes are on the crystal's structure and ground state.", "In its magnetic order, a distortion strains the crystal by up to 1.3% and shifts atoms by up to 0.02 Å, which is averaged out in the structure that is given."]}, "run_times": {"this_property": ["r²SCAN single point with independent-particle optics (6 atoms, 3,456 k-points, 67 bands, k·p interpolation between the k-points, spin-polarised): 2.1 min on 16 vCPUs (AMD EPYC)."]}}